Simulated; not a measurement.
{"formula": "CaAg2SiS4", "space_group": "I222", "property": "Raman spectrum", "method": {"name": "harmonic modes at Γ, from force constants, Born charges and Raman tensors by perturbation theory in r²SCAN, with Placzek's formula for a powder's areas at 532 nm and 300 K, off resonance", "program": "The DFT code, with our own scripts for the modes, their symmetries and their areas", "known_error": "In our tests on 40 insulators, half of 110 measured Raman lines were met within 1.4%, and nine in ten within 7%; the line of largest area was the one that is measured strongest in 8 of 10 crystals (whose spectra we took from memory), and no efficiency was set against a measured one."}, "notes": ["Strongest means of largest area. Widths aren't calculated, and a narrow line may stand taller.", "Only a few kinds of bond are examined in naming a mode's motion, so it may also stretch others.", "Stability away from Γ wasn't calculated.", "The remaining notes are on the crystal's structure and ground state.", "r²SCAN puts Cu's and Ag's filled d levels too high, so such a compound's gap is typically 0.6 to 1.1 eV too narrow, and can close."], "caution": "Some of these results are doubtful; see the notes after them.", "structure": {"cell": {"a": 6.815, "b": 7.096, "c": 7.027}, "sites": [["Ag", "4g", 0, 0.2876, 0], ["Ca", "2b", 0.5, 0, 0], ["Si", "2c", 0, 0, 0.5], ["S", "8k", 0.1801, 0.1734, 0.3242]], "relaxed_in": "r²SCAN", "starting_structure": "a calculated one, made by putting other elements into a structure from the Materials Project or the Crystallography Open Database and relaxing it with the learned potential PET-OMat"}, "values": {"lines_allowed_by_symmetry": 21, "strongest_line_cm-1": 390, "strongest_line_percent_of_area": 42, "strongest_line_efficiency_1e-9_per_cm_per_sr": 1100, "total_efficiency_1e-9_per_cm_per_sr": 2600, "lines": [{"frequency_cm-1": 52, "symmetry": "B2", "area_percent_of_strongest": 3, "kinetic_energy_and_motion": "Ag 47%, S 33%"}, {"frequency_cm-1": 57, "symmetry": "A", "area_percent_of_strongest": 33, "kinetic_energy_and_motion": "Ag 100%"}, {"frequency_cm-1": 60, "symmetry": "B3", "area_percent_of_strongest": 16, "kinetic_energy_and_motion": "Ag 80%"}, {"frequency_cm-1": 61, "symmetry": "B1", "area_percent_of_strongest": 5, "kinetic_energy_and_motion": "Ca 38%, Ag 31%, S 27%"}, {"frequency_cm-1": 75, "symmetry": "B3", "area_percent_of_strongest": 7, "kinetic_energy_and_motion": "Ca 67%, Ag 21%"}, {"frequency_cm-1": 90, "symmetry": "B1", "area_percent_of_strongest": 1, "kinetic_energy_and_motion": "Ag 41%, Ca 28%, S 25%"}, {"frequency_cm-1": 99, "symmetry": "B1", "area_percent_of_strongest": "<1", "kinetic_energy_and_motion": "Ag 60%, Ca 18%, S 15%"}, {"frequency_cm-1": 133, "symmetry": "B3", "area_percent_of_strongest": 1, "kinetic_energy_and_motion": "S 60%, Ag 19%"}, {"frequency_cm-1": 183, "symmetry": "B1", "area_percent_of_strongest": "<1", "kinetic_energy_and_motion": "S 82%; turns SiS₄ groups"}, {"frequency_cm-1": 193, "symmetry": "A", "area_percent_of_strongest": 7, "kinetic_energy_and_motion": "S 100%; bends SiS₄ groups"}, {"frequency_cm-1": 194, "symmetry": "B3", "area_percent_of_strongest": "<1", "kinetic_energy_and_motion": "S 63%, Ag 23%"}, {"frequency_cm-1": 195, "symmetry": "B2", "area_percent_of_strongest": "<1", "kinetic_energy_and_motion": "Ca 74%, S 20%"}, {"frequency_cm-1": 229, "symmetry": "A", "area_percent_of_strongest": 40, "kinetic_energy_and_motion": "S 100%; bends SiS₄ groups"}, {"frequency_cm-1": 235, "symmetry": "B2", "area_percent_of_strongest": 1, "kinetic_energy_and_motion": "S 98%; turns SiS₄ groups"}, {"frequency_cm-1": 263, "symmetry": "B2", "area_percent_of_strongest": 2, "kinetic_energy_and_motion": "S 81%, Si 18%; bends SiS₄ groups"}, {"frequency_cm-1": 284, "symmetry": "B3", "area_percent_of_strongest": 10, "kinetic_energy_and_motion": "S 85%; bends SiS₄ groups"}, {"frequency_cm-1": 291, "symmetry": "B1", "area_percent_of_strongest": 7, "kinetic_energy_and_motion": "S 81%; bends SiS₄ groups"}, {"frequency_cm-1": 390, "symmetry": "A", "area_percent_of_strongest": 100, "kinetic_energy_and_motion": "S 100%; stretches Si–S symmetrically"}, {"frequency_cm-1": 501, "symmetry": "B2", "area_percent_of_strongest": "<1", "kinetic_energy_and_motion": "Si 63%, S 37%; stretches Si–S antisymmetrically"}, {"frequency_cm-1": 504, "symmetry": "B3", "area_percent_of_strongest": "<1", "kinetic_energy_and_motion": "Si 60%, S 40%; stretches Si–S antisymmetrically"}, {"frequency_cm-1": 508, "symmetry": "B1", "area_percent_of_strongest": "<1", "kinetic_energy_and_motion": "Si 61%, S 39%; stretches Si–S antisymmetrically"}], "optical_modes_by_where_symmetry_allows_them": {"Raman": "4A", "Raman and infrared": "6B1 + 5B2 + 6B3"}, "mean_electronic_permittivity": 5.95}, "ground_state": {"method": "r²SCAN", "program": "dft", "energy_above_hull_meV_per_atom": 32, "magnetic_order": "none"}, "notes_on_the_results": {"notes": ["In the vibration at 390 cm⁻¹, with the largest move of an atom taken as 0.1 Å, the first-order changes of length include +0.10 Å for Si–S (2.13 Å long), −0.04 to −0.03 Å for Ag–S (2.52 to 2.71 Å long) and −0.06 to 0.00 Å for Ca–S (2.90 to 3.39 Å long, and changing most at 3.39).", "With a least direct gap of only 1.41 eV in r²SCAN, the Raman strengths are rough, and in our test a gap of 1.2 eV gave ZnO the wrong strongest line. They grow fast as a gap narrows, so any error in the gap shows in them, and a laser of 2.33 eV that is near the real gap, or above it, gives other strengths, by resonance.", "Polar modes are given at their transverse frequencies, with only the Raman area that is scattered within about 15 cm⁻¹ of those. Their longitudinal and oblique waves scatter at other frequencies, up to 534 cm⁻¹, and are left out of the lines, the total and the shares."]}, "run_times": {"this_property": ["r²SCAN DFPT Γ-point phonons, permittivity and Born charges with their ground state (8 atoms, 5×5×5 k-mesh, further k-points of its own for the field's response): 46 s on 16 vCPUs (Intel Xeon).", "r²SCAN DFPT Raman tensors and χ⁽²⁾ with their ground state (8 atoms, 4×4×4 k-mesh, 6×6×6 k-mesh for the density and further k-points of its own for the field's response): 2.7 min on 16 vCPUs (AMD EPYC).", "Together these used 55 vCPU-minutes."]}}